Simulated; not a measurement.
{"formula": "La4AgSe2S", "space_group": "P2/m", "property": "orbital make-up of the electronic states", "method": {"name": "r²SCAN+rVV10, with Löwdin's projections of the states", "program": "our DFT code", "known_error": "In our tests on 61 crystals, our DFT code and VASP agreed within 0.05 eV on a centre and 1 point on a share nine times in ten, but another choice of orbitals often changes a share by 10 to 60% of itself, and typically moves a centre by 0.1 eV, or by 0.3 for an early metal's d and 0.7 for a metal's p."}, "notes": ["Our DFT code projects the states on free atoms' orbitals, made orthogonal by Löwdin's method, and our own script averages over energy, so counts and shares are approximate.", "A shell's centre is the mean energy of the middle 80% of its filled states, over all its element's atoms, and its marks are the means around their 10% and 90% points. Its count includes its share of the bonds, so a formally empty shell has one too.", "Energies are from the Fermi level, and states are counted down to −12 eV, or −17 for La 5d, Se 4p and S 3p. A shell may have gaps between its marks, so its centre is a mean and needn't be a level. Weight in a distant band can pull a mark far out, and the centre too.", "Densities of states are of both spins, and are converged to about 5%, except beside narrow peaks and in dips. Those at the Fermi level are averaged over about 0.1 eV, so beside a steep edge they take in its tail.", "The rest of the states lies in shells that aren't named, such as most elements' outer s, or in no orbital, as between the atoms. Most metals' empty p shells aren't projected on, so their neighbours' counts and shares take in part of that weight.", "The d shell of La is wide enough to take in part of the neighbours' states, so its weight in the filled states and at the Fermi level can be too high.", "The f shell of La is empty in the free atom, so its count is mixed in from other states, and its weight in the filled states and at the Fermi level depends much on the projection.", "These states are calculated without spin–orbit coupling, which would split Se 4p."], "values": {"filled_shells": {"Ag 4d": {"electrons_per_atom": 9.7, "centre_eV": -5.51, "lower_mark_eV": -5.6, "upper_mark_eV": -5.2}, "La 5d": {"electrons_per_atom": 2.2, "centre_eV": -2.57, "lower_mark_eV": null, "upper_mark_eV": -0.2}, "La 4f": {"electrons_per_atom": 0.2, "centre_eV": -2.54, "lower_mark_eV": -4.9, "upper_mark_eV": -0.1}, "Se 4p": {"electrons_per_atom": 4.4, "centre_eV": -4.21, "lower_mark_eV": -5.0, "upper_mark_eV": -3.5}, "S 3p": {"electrons_per_atom": 4.5, "centre_eV": -4.36, "lower_mark_eV": -5.0, "upper_mark_eV": -3.6}}, "states_at_the_fermi_level_per_eV_per_atom": 0.76, "mean_states_per_eV_per_atom_in_ranges_from_the_fermi_level": {"−1.5 to 0 eV": 0.42, "−0.3 to 0 eV": 0.69, "0 to 0.3 eV": 0.59, "0 to 1.5 eV": 0.95}, "shares_at_the_fermi_level_percent": {"La 5d": 71, "La 4f": 9, "Se 4p": 4, "S 3p": 1, "Ag 4d": 1, "the rest": 14}, "states_at_the_fermi_level_per_eV_per_atom_of_its_element": {"Ag 4d": 0.047, "La 5d": 1.08, "La 4f": 0.14, "Se 4p": 0.11, "S 3p": 0.058}}, "structure": {"cell": {"a": 7.482, "b": 4.268, "c": 7.463, "beta": 109.72}, "sites": [["Ag", "1a", 0, 0, 0], ["La", "2m", 0.2457, 0, 0.7367], ["La", "2n", 0.2508, 0.5, 0.2578], ["Se", "1e", 0.5, 0.5, 0], ["Se", "1g", 0.5, 0, 0.5], ["S", "1f", 0, 0.5, 0.5]], "relaxed_in": "r²SCAN+rVV10", "starting_structure": "a calculated one from the Alexandria database"}, "ground_state": {"method": "r²SCAN+rVV10", "program": "our DFT code", "energy_above_hull_meV_per_atom": 67, "magnetic_order": "none"}, "notes_on_the_results": {"notes": ["Part of La 5d lies far down, among the s bands, which pull its lower mark down to −7.6 eV, so that isn't given as a value.", "Within 1.5 eV of the Fermi level the density of states, per eV and atom and averaged over about 0.1 eV, is highest (2.16) at the upper end of that range. Unaveraged, it is under 0.002, as in a gap or a very light band, from about −2.32 to −1.12 eV."]}, "run_times": {"this_property": ["Our DFT code, r²SCAN+rVV10 single point with density of states (8 atoms, 200 k-points, 1,500-point k-mesh for the density of states): 32 s on 16 vCPUs (AMD EPYC)."]}}